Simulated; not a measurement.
{"formula": "PdAuF4", "space_group": "C2/c", "property": "electric field gradients and quadrupole couplings", "method": {"name": "r²SCAN", "program": "dft", "known_error": "These runs use the DFT code's usual PAW data, as the ground state did."}, "notes": ["The gradients are for atoms at rest. Vzz is the tensor's principal value of largest size. A coupling is the size of eQVzz/h, for the isotope's tabulated quadrupole moment Q (Stone, IAEA, INDC(NDS)-0833, 2021). A site's number counts its element's sites in the structure's order.", "Spin–orbit coupling is left out, which can move the gradients at and beside Au. In our tests it moved some heavy elements' by next to nothing, and Bi's in Bi₂Se₃ by over half.", "The gradients are those of the magnetic state, whose order, uneven filling of the orbitals or slight distortion can give a site a gradient or an asymmetry that the structure's symmetry forbids. Where it makes a site's atoms differ, the largest is given. An NQR line leaves out the hyperfine field of that order, which would split it.", "The remaining notes are on the crystal's structure and ground state.", "Without a U, r²SCAN can turn an insulating oxide or halide with moments into a metal.", "r²SCAN can give a metal moments that are too large, or that the real one lacks, and can choose the wrong order."], "caution": "Some of these results are doubtful; see the notes after them.", "structure": {"cell": {"a": 7.008, "b": 12.857, "c": 5.419, "beta": 128.07}, "sites": [["Pd", "4e", 0, 0.3109, 0.25], ["Au", "4a", 0, 0, 0], ["F", "8f", 0.1842, 0.4237, 0.2124], ["F", "8f", 0.1992, 0.1993, 0.249]], "relaxed_in": "r²SCAN", "starting_structure": "a calculated one from the Alexandria database"}, "values": {"sites": {"Pd": {"Vzz_1e21_V_per_m2": null}, "Au": {"Vzz_1e21_V_per_m2": 16.6, "asymmetry": 0.35, "Vzz_axis": "at 90° to its shortest bond (to F)", "isotope": "197Au", "quadrupole_coupling_size_MHz": 219, "highest_NQR_line_MHz": 112}, "F1": {"Vzz_1e21_V_per_m2": 20.7, "asymmetry": 0.41}, "F2": {"Vzz_1e21_V_per_m2": 13.1, "asymmetry": 0.91}}}, "ground_state": {"method": "r²SCAN", "program": "dft", "energy_above_hull_meV_per_atom": 95, "magnetic_order": "antiferromagnetic"}, "notes_on_the_results": {"notes": ["In 10²¹ V/m², Vzz comes out as −7.19 (asymmetry 0.01) at Pd. That isn't given as a value, since it's what is left of large parts that cancel, on which our codes have disagreed.", "By Löwdin's projections in the DFT code, Au's d orbitals hold 9.43 electrons, and dxy + dx²−y² − (dxz + dyz)/2 − dz² is −0.03, with z along the axis of Vzz. These counts move charge from anions to cations, so they compare only between sites with like neighbours, and to about 0.03 electron. A positive imbalance makes Vzz more positive, but uneven p orbitals, which aren't counted, often outweigh it.", "The gradient at Au is less sure than the known error says. Those of linear gold(I) were 11 to 38% too small, and those of square-planar gold(III) up to 1.9 mm/s off, most of all where the measured one is near zero.", "At F1 and F2, a coarser mesh of k-points may change the gradient by up to a quarter, or by 0.04 × 10²¹ V/m² where it is small.", "Where the asymmetry is near 1, Vzz's sign and axis say little."]}, "run_times": {"this_property": ["r²SCAN single point with electric field gradients (24 atoms, 486 k-points, spin-polarised): 3.6 min on 16 vCPUs (Intel Xeon).", "r²SCAN single point with electric field gradients on a coarser k-mesh as a check (24 atoms, 252 k-points, spin-polarised): 2.6 min on 16 vCPUs (Intel Xeon).", "r²SCAN single point (24 atoms, 240 k-points, spin-polarised): 2.2 min on 16 vCPUs (AMD EPYC).", "Together these used 2.3 vCPU-hours."]}}